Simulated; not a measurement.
{"formula": "Y5SnS5", "space_group": "C2/m", "property": "Bader charges", "method": {"name": "r²SCAN+rVV10, with Bader's analysis of the density", "program": "our DFT code", "known_error": "In our tests on over 100 crystals, our DFT code's and VASP's mean charges of an element differed by 0.01 e in the median, and by about 0.3 e at most, in perchlorates, where our DFT code's match a calculation with all the electrons."}, "notes": ["Sites are numbered by element in the order of the structure's list, and are given only where an element's atoms differ by 0.05 e or more.", "A Bader charge is not an oxidation state: in a salt it's usually smaller, and in an alloy it also counts how the atoms share the space.", "Our own script averages the atoms' charges, and gives any maximum of the density on a bond between two like atoms of a non-metal or metalloid to those atoms.", "Electrons between the atoms, as in an electride, count as an atom's unless the density has a maximum there.", "The values leave out spin–orbit coupling."], "structure": {"cell": {"a": 12.61, "b": 5.662, "c": 8.03, "beta": 108.45}, "sites": [["Y", "2a", 0, 0, 0], ["Y", "4i", 0.3301, 0, 0.6542], ["Y", "4i", 0.3342, 0, 0.1808], ["Sn", "2b", 0, 0.5, 0], ["S", "2d", 0, 0.5, 0.5], ["S", "4i", 0.1685, 0, 0.3335], ["S", "4i", 0.1734, 0, 0.8421]], "relaxed_in": "r²SCAN+rVV10", "starting_structure": "a calculated one from the Alexandria database"}, "values": {"mean_charges_e": {"Y": 1.85, "Sn": -1.93, "S": -1.46}, "charges_of_unlike_sites_e": {"Y1": 1.76, "Y2": 1.86, "Y3": 1.89, "S1": -1.41, "S2": -1.49, "S3": -1.47}, "mean_basin_volumes_Å3": {"Y": 15.4, "Sn": 36.9, "S": 31.5}}, "ground_state": {"method": "r²SCAN+rVV10", "program": "our DFT code", "energy_above_hull_meV_per_atom": 81, "magnetic_order": "none"}, "run_times": {"this_property": ["Our DFT code, r²SCAN+rVV10 single point with Bader charges (11 atoms, 384 k-points): 13 s on 16 vCPUs (AMD EPYC)."]}}